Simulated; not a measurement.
{"formula": "NiPd6In", "space_group": "P4/mmm", "property": "magnetocrystalline anisotropy and orbital moments", "method": {"name": "r²SCAN with spin–orbit coupling, in the projected form, by second variation, summed by tetrahedra", "program": "dft", "known_error": "On 20 ferromagnetic metals in our tests, given their measured structures and orders, it had the measured easy direction for 16 and the anisotropy constant within a factor of two for 10, but another order can reverse its sign. r²SCAN has no unique form for spins that can tilt. On 60 random magnets with small cells, in the DFT code but with smearing, older PAW data and coarser k-meshes, the spin–orbit part in its multicollinear form, which we trust less, differed from the projected form's by a median of 21%, and had the other sign for 6. In the projected form, second variation came within 10% of self-consistent runs for 56 of the 58 of those that had both."}, "notes": ["The anisotropy is for 0 K, and includes the dipolar energy. We haven't tested the orbital moments against measurements.", "An element's sites are numbered as they come in the structure.", "The remaining notes are on the crystal's structure and ground state.", "r²SCAN can give a metal moments that are too large, or that the real one lacks, and can choose the wrong order."], "caution": "The crystal's structure or ground state is in some doubt; see the notes after the results.", "values": {"anisotropy_constant_MJ_per_m3": 0.14, "anisotropy_energy_meV_per_magnetic_atom": 0.1, "easy_axis": "a", "hard_axis": "b", "direction_is_clear_of_the_k_point_error": true, "spin_magnetisation_T": 0.2, "orbital_moments_μB": {"spins along a": {"Ni": 0.09, "Pd1": 0.029, "Pd2": 0.009, "Pd3": 0.015}, "spins along c": {"Ni": 0.084, "Pd1": 0.022, "Pd2": 0.005, "Pd3": 0.018}}}, "structure": {"cell": {"a": 3.938, "c": 7.756}, "sites": [["Ni", "1a", 0, 0, 0], ["Pd", "1c", 0.5, 0.5, 0], ["Pd", "1d", 0.5, 0.5, 0.5], ["Pd", "4i", 0, 0.5, 0.2381], ["In", "1b", 0, 0, 0.5]], "relaxed_in": "r²SCAN", "starting_structure": "a calculated one from the Alexandria database"}, "ground_state": {"method": "r²SCAN", "program": "dft", "energy_above_hull_meV_per_atom": 57, "magnetic_order": "ferromagnetic", "kind_of_order_is_decided_in_this_method": false}, "notes_on_the_results": {"notes": ["Spin–orbit coupling is added to the collinear state by second variation. In r²SCAN the spin moments within atomic spheres are Ni 1.20; Pd1 0.22; Pd2 0.08; Pd3 0.18 and 0.15 μB.", "The easiest direction is a. Spins along c cost 0.104 meV per magnetic atom more, and along b, the hardest, 0.504. The barrier between the first two is K = 0.138 MJ/m³, to within about 0.049 from the k-points and how they are summed. The order has less symmetry than the crystal, and these directions are for one of its domains.", "In meV per magnetic atom, the energy along c less that along a is made of +0.133 from spin–orbit coupling in second variation with smearing, −0.035 from removing the smearing and +0.006 from the dipolar fields between the atoms (without a sample's shape). Half the change in each element's spin–orbit energy is Ni +0.169, Pd −0.022, In +0.002. That splits what two elements cause together equally between them, and would add up to the first part if second order were exact.", "Orbital moments are means over a site's atoms, projected on orthogonalised (Löwdin) atomic orbitals, in second variation, and positive where parallel to the atom's spin.", "The anisotropy field 2|K|/M would be 1.78 T and the hardness 2.13, but no field, magnetic hardness or energy product is given as a value where μ₀M is under 0.2 T.", "The dipolar part is summed over the spin density of the run without spin–orbit coupling. It leaves out each atom's field on itself, taking an atom to be all the points that lie nearest to it.", "In its projected form, r²SCAN sees the spin density only along the direction that is being tested, so a tilt of the spins away from that direction has no exchange field.", "By the DFT code's own check, the state without spin–orbit coupling may be unstable. No lower one was sought, and it could have another anisotropy.", "The finest k-mesh has 2,000 points. The directions' energies are summed on it by tetrahedra, which have no smearing but converge more slowly with the k-mesh. The density, the spin and orbital moments and the elements' shares have a Gaussian smearing of 0.1 eV. The PAW data and the cutoff, of 528 eV, are the defaults of the DFT code.", "The remaining notes are on the crystal's structure and ground state.", "The magnetic order is undecided, since the lowest states are too close to rank with confidence.", "A distortion to a lower symmetry strains the crystal by up to 0.3% and shifts atoms by up to 0.02 Å, which is averaged out in the structure that is given."]}, "run_times": {"this_property": ["r²SCAN single point (16 atoms, 250 k-points, spin-polarised): 91 s on 8 vCPUs (Intel Xeon).", "NumPy and SciPy, dipolar sum over the spin density: 5 s on 8 vCPUs (Intel Xeon).", "r²SCAN single point with force-theorem magnetic anisotropy, continued from the converged state (16 atoms, 250 k-points, 2,000-point k-mesh for the non-self-consistent bands, spin-polarised): 9.6 min on 8 vCPUs (Intel Xeon).", "Together these used 90 vCPU-minutes."]}}